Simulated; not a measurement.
{"material": "amorphous As₃₂In₅Se₆₃", "nominal_atomic_percent": {"As": 32.0, "In": 5.0, "Se": 63.0}, "how_its_cells_were_made": "A learned potential (a NEP) cooled 6 melts of about 100 atoms (starting temperature 1200 K) at 0.7 K/ps, under 0.3 GPa, and another, PET-MAD, annealed them. VASP, in r²SCAN+rVV10 without spin, then relaxed each glass's atoms and volume at 0 K. The melts were cooled under a load, which was chosen to bring six trial glasses near their measured densities. So fast a quench leaves more disorder than a real glass has, and the composition may really crystallise or unmix.", "cell": "Number 3 of 6. One cell's values scatter about the glass's.", "atoms_in_the_cell": {"As": 31, "In": 5, "Se": 61}, "structure": {"method": "A learned potential's quench, last relaxed in r²SCAN+rVV10 by our DFT code.", "cubic_cell_side_angstrom": 14.128, "positions_angstrom": {"As": [[0.16, 13.21, 7.18], [8.42, 4.0, 12.81], [10.53, 13.6, 14.12], [4.33, 11.18, 9.97], [4.39, 10.87, 6.41], [11.69, 6.55, 2.36], [11.04, 7.95, 13.13], [3.62, 13.77, 2.74], [8.13, 5.29, 2.08], [1.88, 7.07, 2.23], [11.44, 1.2, 11.42], [7.08, 13.63, 4.07], [9.75, 2.56, 5.64], [1.15, 12.83, 0.51], [11.81, 1.38, 4.65], [12.87, 6.68, 11.13], [2.99, 3.64, 0.52], [1.34, 9.03, 5.43], [5.0, 13.73, 12.45], [2.3, 8.39, 10.16], [13.61, 10.93, 3.21], [9.27, 1.64, 2.11], [10.82, 12.92, 8.37], [0.64, 1.68, 2.58], [7.79, 7.52, 11.75], [5.98, 8.1, 5.16], [7.92, 5.41, 5.65], [4.31, 5.23, 5.89], [4.81, 3.29, 8.9], [11.11, 9.38, 9.33], [9.18, 8.58, 0.88]], "In": [[13.63, 10.73, 11.72], [6.53, 10.62, 13.1], [1.48, 2.84, 6.82], [1.3, 4.72, 10.02], [9.65, 6.56, 8.65]], "Se": [[8.11, 12.58, 5.99], [1.39, 9.02, 12.27], [13.7, 0.54, 9.04], [3.5, 5.59, 11.18], [8.24, 7.78, 5.9], [10.29, 13.26, 11.73], [13.45, 4.08, 7.84], [0.4, 7.16, 9.11], [7.02, 3.68, 0.67], [7.76, 1.94, 4.12], [13.1, 10.72, 9.16], [3.32, 13.21, 10.81], [4.85, 13.78, 4.9], [2.5, 4.47, 2.82], [10.24, 5.27, 0.9], [2.49, 2.46, 9.24], [13.62, 13.75, 2.03], [4.63, 8.55, 7.13], [7.81, 1.95, 11.74], [8.21, 0.02, 0.69], [4.51, 5.65, 8.91], [6.13, 10.46, 4.71], [12.09, 12.65, 6.28], [12.74, 2.97, 3.06], [2.24, 10.52, 8.85], [11.12, 5.29, 10.42], [3.08, 8.2, 3.88], [10.36, 8.51, 2.94], [10.14, 4.75, 4.77], [11.24, 10.24, 12.76], [4.79, 2.94, 6.5], [9.43, 10.98, 8.59], [10.51, 14.05, 3.22], [4.91, 11.78, 1.97], [5.63, 12.04, 8.13], [4.62, 1.3, 1.5], [3.62, 7.2, 0.67], [13.51, 8.64, 4.1], [4.17, 11.79, 13.85], [1.36, 11.36, 4.72], [13.85, 4.69, 12.12], [11.4, 8.0, 7.38], [14.04, 13.12, 12.61], [0.67, 10.52, 1.13], [4.73, 4.74, 3.47], [9.57, 2.28, 10.23], [12.17, 2.14, 8.22], [7.84, 8.24, 9.49], [2.05, 5.77, 13.57], [8.18, 4.55, 7.84], [0.91, 2.45, 0.28], [5.61, 8.42, 12.24], [1.06, 0.67, 5.52], [11.29, 1.78, 13.76], [8.88, 0.07, 7.57], [8.35, 10.79, 0.86], [7.04, 5.28, 11.35], [7.16, 7.35, 1.22], [6.86, 12.58, 11.44], [12.9, 7.45, 0.5], [1.93, 5.23, 5.89]]}}, "density": {"method": "The volume that VASP's r²SCAN+rVV10 gave after the learned potential's quench.", "known_error": "It was about 4% under the measured density in 32 chalcogenide glasses and films.", "g_per_cm3": 4.54}, "thermal_conductivity": {"method": "Calculated by the harmonic theory of Allen and Feldman, in r²SCAN+rVV10 without spin, by our plane-wave PAW DFT code. That relaxed the cell's atoms again at its volume, to 0.003 eV/Å, and found its force constants by perturbation theory, at 300 eV and Γ. They were interpolated to 4×4×4 wavevectors, with the long-ranged forces of the Born charges. A mode's diffusivity sums its couplings to the others by the heat flux, and we gave that sum's delta function a Gaussian's standard deviation of 0.39 meV, which is four spacings of the lower half of the modes. The modes have Bose–Einstein statistics, and the structure is frozen at every temperature. Anharmonicity, the long free paths of sound waves, any electrons' heat and a film's interfaces are left out.", "known_error": "It usually reads low, and it failed its check on changes. For about 35 chalcogenide glasses and films at room temperature, it gave a median of about 0.75 of the measured value, and 0.6 to 1.15 for eight in ten. Most bulk selenides read about 0.7, as did Ge₂Sb₂Te₅, the best-measured film, while one laboratory's films and two Te-rich glasses mostly read high. It followed the changes among bulk Ge–Ga–Se glasses, but among like tellurides it did worse than assuming none. Other temperatures are unchecked, and many such glasses soften or crystallise below 600 K.", "at_300_k_w_per_m_k": 0.145, "along_x_y_and_z_at_300_k_w_per_m_k": [0.123, 0.153, 0.159], "by_temperature_w_per_m_k": {"100 K": 0.13, "150 K": 0.139, "200 K": 0.142, "250 K": 0.144, "300 K": 0.145, "400 K": 0.146, "500 K": 0.147, "600 K": 0.147}}, "dielectric_response": {"method": "Perturbation theory in r²SCAN+rVV10 by our DFT code, on one shifted k-point, with the ions' part from the harmonic modes at Γ. One soft mode can dominate that part in a cell.", "known_error": "These weren't checked against measurements, and defect levels in a quenched cell's gap can inflate them. In 99 chalcogenide cells the electronic constant was a median 6% above that of a method in VASP, and the static one 9%. In this cell, the program warned that the k-points may be too few for this response.", "electronic_dielectric_constant": 8.69, "static_dielectric_constant": 15.1, "mean_born_charges_e": {"As": 1.9, "In": 2.79, "Se": -1.19}}, "run_times": ["r²SCAN+rVV10 relaxation, perturbation theory with a field and Allen–Feldman sums in our DFT code (97 atoms): 997 s on 16 vCPUs (AMD EPYC)."]}